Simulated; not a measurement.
{"film": "NbSi2", "face": "NbSi₂(10-12)", "precursor": "NbH3Cp2", "co_reactants": ["SiH3CH3"], "abbreviations": {"CpH": "cyclopentadiene, C5H6", "Cp": "cyclopentadienyl, C5H5"}, "about": "A calculated cycle of thermal atomic layer deposition (ALD), in growth on one face of the film itself, so it says nothing of nucleation on another material. Its values are calculated, and use a measurement only where they say so. The precursor and the process may never have been tried, and volatility wasn't calculated. * marks an adsorbed species, (g) a gas and (s) a solid. Formulas show which atoms are joined, and no multiple bonds.", "caveat": "In rev-vdW-DF2's tests of this slab with Cl, CO and an adatom, a finer k-mesh than the energies' moved an energy of adsorption by up to 0.006 eV (0.5%), a wider cell (where the site was the same) by 0.01 eV (1.0%), and more held layers by 0.03 eV (2.5%), where the percentages are of those energies' mean size.", "series": ["Thermal ALD on NbSi₂(10-12) with SiH3CH3, in which the metal's precursor changes", "Thermal ALD on NbSi₂(10-12) from NbH3Cp2, in which the co-reactant changes", "Thermal ALD from NbH3Cp2 and SiH3CH3, in which the film or its face changes"], "conditions": "NbH3Cp2 at 10 Pa for 2 s, then SiH3CH3 at 100 Pa for 10 s, each followed by 5 s in vacuum.", "method": {"slab": "The slab was cut from the crystal at rev-vdW-DF2's lattice (a = 4.810, c = 6.607 Å), and is 7.6 Å thick, with its lowest 52% of atoms held and Si outermost. In rev-vdW-DF2 it had the lowest surface energy, by only 1 to 3%, of 24 endings of 6 low-index faces that aren't polar, each in its smallest cell, at chemical potentials midway between those of the film's equilibria with its two neighbouring solids.", "dft": "Plane-wave PAW DFT in our DFT code. Each adsorbed fragment and each step was calculated alone on a slab about 11 to 14 Å wide. Learned potentials proposed poses and paths, and rev-vdW-DF2 gave the structures and the adsorbates' harmonic vibrations. r²SCAN+rVV10, optB88-vdW and RPBE are single points on those. optB88-vdW is close kin to rev-vdW-DF2, so their agreement shows little. RPBE has no dispersion, and can leave a molecule unbound on those structures, which acts as a false barrier to its landing, so its kinetics means little for bulky precursors.", "network": "The steps were listed by rule: the loss of each ligand, the scissions of small fragments, chosen transfers of H and of ligands, and the ways to volatile products. A step outside that list may be faster. A metal complex or silane that any of our cycles doses is taken only in the pose in which it lands, even where a step makes it on the face. Some have a form that is lower by 0.2 to about 2 eV, so such a step can be far too slow. A larger ligand breaks down only by the one or two routes that a rough search with the learned potential PET-MAD found easiest, and takes H in one order. That choice matters: for one Ru precursor, adding other cycles' carbon fragments cut the growth 7 to 600 times, and the precursor's own deposition thousands of times.", "rates": "Harmonic transition-state theory, on the adsorbates' own modes less a saddle's lowest, with those under 50 cm⁻¹ raised to that, and ideal gases with their full entropy. There's no tunnelling, and equivalent paths count once. Diffusion and a molecule's landing in its adsorbed state are assumed to have no barrier. An atom joins or leaves a solid, with no barrier, as a bare adatom. On a flat face a lone one usually lies well above the solid, so the last ligand may leave more easily at a real step or island. A metal atom can also do so with one of the face's O, as at a kink, and in a further run with one halogen. Either can give etching, which may or may not be real. Where DFT's layers of a compound film's own elements, or of Al or Zn, gather into islands, atoms also pass straight between those and the solids, which can speed etching as well as growth, though a step's values are a lone adatom's. Other atoms first have to leave theirs.", "simulation": "Our own mean-field rate equations, with 15 sites a nm² and nothing fitted to measurements, ran from the clean face for up to 100 cycles. Residues can go on building up for thousands, so even a growth that isn't marked as still changing may later fall, or stop. By-products never return, one with a metal, Si or B but no C or H leaves no faster than its vapour pressure in that functional allows (where it isn't also a reactant, and the calculated solids and 100 Pa of O2 can make it up; RPBE's is often many powers of ten above the others', and can give false etching), and the face keeps its structure. In a cycle, residues stay on top and block the face, and a solid that their chemical potentials favour is only noted. The precursor was also run by itself, on the steps that all its cycles on this face share, and once more with its metal's carbides, nitrides, oxides and phosphides free to grow and one atomic layer of the film within reach. Any carbon of its own can also become graphite, with no barrier, in a third such run, and in no other. In those three its own O, and its N except on a nitride, are crowded as its other fragments are. No other solid has a surface of its own, so the model can miss the growth of an oxide that ends a real window. The cycles ended sooner only where they repeated exactly, or were very slow to integrate. Any others are marked as still changing if their deposit varied by over 5% plus 0.005 atoms a nm² in the last 30, unless they swing. A swing's mean can depend on the time steps. The metal and each calculated compound of the film's two elements can grow, with no barrier to nucleation or to mixing, though a bare metal atom reaches a compound only through its pure solid, and one atomic layer of the earlier film can react in each cycle, or in the whole of a reactant's run by itself. Many windows rest on that depth. Si or B that nothing takes up stays adsorbed, so its dose limits itself by assumption. Bare foreign adatoms that are under 1e-20 a site name no solid, unless the face also holds islands of them, or bare carbon chains.", "crowding": "A fragment's binding weakens as in DFT's layers of it, or of one with the same two or more atoms other than H, and steeply beyond the densest, which a small cell can make too sharp for a large ligand. Any other, and NH3, is raised by the layer's spreading pressure times its van der Waals footprint, and if it's volatile by at most its binding. Any attraction in DFT's layers is left out, unless single atoms gather into islands. A gas with a calculated vapour pressure counts as volatile above 1e-4 Pa, a sharp switch that can itself start or stop the growth. Only this cycle's own layers lend their curves, so another cycle on this face may crowd the same fragment differently. A molecule that may lie on top of the layer takes almost no room, so one that evaporates slowly can pile up past a layer. A metal complex's saddle is raised as its reactants are, and any other by the mean of its two sides. There are no hydrogen bonds between unlike species, so NH3 and H2O are hindered too much. In 5678 of our rev-vdW-DF2 calculations of a fragment or a saddle in a layer of another, made after this rule was chosen, the mean rise was 0.52 eV, and 0.80 eV by this rule, whose mean error was 0.50 eV (77% of the rises' mean size). 40% of those layers were of O, CO, Cl or F, and 75% on pure metals. A full layer can jam, since a step's products need their whole size in it, which can give a false lack of growth. Growth can be very sensitive to those sizes: making one residue 7% smaller cut one cycle's a hundredfold, and giving fragments that differ only in H their own sizes, in place of one, moved some onsets by over 200 K, in several functionals alike. The model also assumes that H crowds only H, that bare metal atoms crowd only each other, that a co-reactant's own O, N, halogen, Si, B, Al or Zn species crowd only each other (but for O beside a halide or oxide precursor), and that all the rest crowd each other. In DFT's layers those groups do crowd each other. The assumption stands in for a real layer's defects and for reactions on top of it, so the groups' amounts can add up to more than a real face holds. One further run has a single group. Where a layer was calculated in two cells, and its lone fragment binds more strongly in the wider one than in the narrower, that gain is left out, as is any smaller repulsion."}, "checks_against_measurements": ["This model missed our pass mark against published processes (70% of each outcome right, and temperatures within 50 K, better than guessing their median and 75% in order). So did an earlier version, whose cases guided its changes. It ran at its own doses, on flat faces, and is fitted to no case, but wasn't built blind to any. Growth counted, self-limited or not, at any temperature that the paper tried, unless one foreign solid stayed favoured. The figures are rev-vdW-DF2's. Its new cases are too few for a pass. Of 6 processes that grew the metal, it grew it in 3, but all of those are just old cases with one more dose. In 6 that grew an oxide or a nitride, it grew no metal, but nothing else either. For 7 precursors, its temperatures of decomposition were a mean 219 K from the published ones (42% of the absolute temperature; +162 K with its sign), or 120 K (23%; +40 K) if their carbon can become graphite, against 85 K for guessing their median. Many of the published ones are only upper bounds, and one is disputed. On the old cases, which are no test of the changes, it grew the metal in 19 of the 24 that did (RPBE in 4, and rev-vdW-DF2 in 2 if every adsorbate crowds every other), and wrongly in 3 of the 11 that didn't. It was off by 78 K (16%; +58 K) in 18 lowest reported temperatures of growth, against 47 K for guessing, and by 267 K (50%; +255 K) in 8 of decomposition, or 126 K (24%; +37 K) with graphite, against 86 K. Temperatures outside 50 to 650 °C count as those ends, and without graphite 9 of the 15 precursors didn't decompose below 650 °C. Most of the processes that grew the metal burn the ligands of Ru, Rh or Ir, and none confirms the model's growth from a chloride, or of a silicide or an aluminide.", "Against the tabulated enthalpies of 26 whole reactions of 12 precursors (halides, carbonyls and RuO₄), for each molecule of precursor, the mean absolute error was 1.57 eV (47% of the mean size) in rev-vdW-DF2, 1.59 (47%) in r²SCAN+rVV10, 1.94 (57%) in optB88-vdW and 1.76 (52%) in RPBE. Every one was too far uphill in every method, so the methods' spread doesn't show this error. VASP repeated three of them in all but RPBE, and was a further 0.05 to 0.36 eV uphill (2% to 13% of the error). In rev-vdW-DF2, 93 differences between them of over 0.3 eV (5.1 on average) were 15% off, and 95% had the right sign. So rev-vdW-DF2 missed our pass mark (0.5 eV and 15%). For 3 that burn two precursors' ligands, the mean absolute error was 5.53 eV (8.9% of the mean size) in rev-vdW-DF2, 4.46 (7.1%) in r²SCAN+rVV10, 5.67 (9.1%) in optB88-vdW and 4.88 (7.8%) in RPBE. So rev-vdW-DF2 missed our pass mark (the same).", "Against 15 barriers of small molecules on Ru, Rh, Ir and NiAl, derived from measurements (three are those of functionals that match molecular beams, one of them RPBE), the mean absolute error was 0.41 eV (46% of the mean size) in rev-vdW-DF2, 0.50 (55%) in r²SCAN+rVV10, 0.35 (39%) in optB88-vdW and 0.16 (18%) in RPBE. On average rev-vdW-DF2 put the 7 from the gas 0.56 eV (77%) too low, the 5 splittings on the surface 0.29 eV (31%) too low and the 3 recombinations 0.28 eV (22%) too high. In rev-vdW-DF2, 29 differences between them of over 0.2 eV (0.87 on average) were 58% off, and 86% had the right sign. So rev-vdW-DF2 missed our pass mark (0.2 eV and 25%, with differences under 50% off and 85% right in sign). RPBE met it. Trends between faces are barely tested. No measured case had a halogen, a precursor or a large ligand, or was on Mo or a silicide.", "Against 9 binding energies of H, O and small molecules on Ru, Rh and Ir, derived from measurements, the mean absolute error was 0.33 eV (29% of the mean size) in rev-vdW-DF2, 0.49 (43%) in r²SCAN+rVV10, 0.33 (29%) in optB88-vdW and 0.29 (25%) in RPBE. In rev-vdW-DF2, all of them were too strong. RPBE's error is mostly that of NH₃ and two alkanes, which it binds too weakly or not at all. In rev-vdW-DF2, 7 differences between them of over 0.2 eV (0.61 on average) were 25% off, and 100% had the right sign. So rev-vdW-DF2 missed our pass mark (0.2 eV and 25%, with differences under 50% off and 85% right in sign). Trends between faces are barely tested. No measured case had a halogen, a precursor or a large ligand, or was on Mo or a compound."], "this_network": {"fragments": 75, "steps": {"with a saddle": 100, "with no saddle on their lowest proposed path": 2, "with an estimated top": 5}, "layers": 12}, "how_steps_are_given": "Each functional's list is the reaction energy and the barrier (electronic, in eV), and log10 of the rate constant per second at 200, 300 and 400 °C. All are for the bare face, and count from reactants that lie apart, so crowding changes them. A rate is the constant times each reactant's coverage, and a landing's is for one site at its dose's pressure. The bonds and the prefactor are rev-vdW-DF2's, and the prefactor goes with the electronic barrier at 300 °C. The lists of fastest steps rank only scissions, chosen transfers and desorption, and not additions or most other reverse steps, which may be faster.", "cycle": {"simulation": "rev-vdW-DF2's at 400 °C", "outcome": "no growth of NbSi2, with solid SiC favoured", "route": "A closed route for one unit of film, which doesn't run at any useful rate. It's pieced together from the commonest steps in any of that simulation's cycles, with a preference for taking up a co-reactant and for ordinary by-products.", "net": {"reaction": "NbH3Cp2(g) + 2 SiH3CH3(g) → NbSi2(s) + 2 CpH(g) + 5/2 H2(g) + 2 CH4(g)", "electronic energy, and free energy at 200, 300 and 400 °C with each gas at 1 bar, in eV": {"rev-vdW-DF2": [-1.32, -3.24, -3.66, -4.07], "r²SCAN+rVV10": [-1.07, -3.0, -3.41, -3.82], "optB88-vdW": [-0.92, -2.85, -3.27, -3.68], "RPBE": [-1.47, -3.39, -3.81, -4.22]}, "agreement": "The functionals agree on the sign at 300 °C, where they differ by up to 0.54 eV, or 15% of its mean size.", "by_other_methods": {"about": "Enthalpy at 298 K, partly from measurement. The gases and the solid's free atoms are in each method, in Gaussians, with rev-vdW-DF2's vibrations. The atoms condense by their elements' measured enthalpies of sublimation (CRC Handbook, 2000), and a compound forms from its elements in rev-vdW-DF2. It has no spin–orbit coupling, whose lowering of a heavy atom would put deposition further downhill. No rate or simulation uses it. Against the tabulated enthalpies of 12 reductions of gaseous halides and oxides by H₂, the mean absolute error was 0.46 eV (20% of the mean size) in ωB97M-V, 0.55 (23%) in ωB97M(2) and 0.35 (15%) in CCSD(T). So ωB97M-V missed our pass mark (0.5 eV and 15%). On the 26 reactions by which the slabs' methods were checked, the mean absolute error was 0.72 eV (21% of the mean size) in ωB97M-V, 0.85 (25%) in ωB97M(2) and 0.32 (9.4%) in CCSD(T). On the 3 that burn ligands, the mean absolute error was 1.68 eV (2.7% of the mean size) in ωB97M-V, 1.68 (2.7%) in ωB97M(2) and 0.32 (2.1%) in CCSD(T) (on the 1 that gave a value). No scored case had Rh or Ir.", "enthalpy_at_25_°C_eV": {"CCSD(T)": -1.42, "ωB97M-V": -1.53, "ωB97M(2)": -1.16}}}, "doses": [{"dose": "NbH3Cp2", "sum": "NbH3Cp2(g) + 2 Si* → NbSi2(s) + 2 CpH(g) + 1/2 H2(g)", "steps": [{"step": "NbH3Cp2(g) → NbH3Cp2*", "rev-vdW-DF2": [-1.51, 0.0, 3.7, 3.7, 3.7], "r²SCAN+rVV10": [-1.64, 0.0, 3.7, 3.7, 3.7], "optB88-vdW": [-1.54, 0.0, 3.7, 3.7, 3.7], "RPBE": [-0.16, 0.0, 0.2, 0.1, 0.1]}, {"step": "NbH3Cp2* → NbH3(Cp)* + (Cp)*", "rev-vdW-DF2": [-1.43, 0.37, 8.8, 9.3, 9.7], "r²SCAN+rVV10": [-1.52, 0.46, 7.9, 8.6, 9.1], "optB88-vdW": [-1.28, 0.44, 8.1, 8.8, 9.3], "RPBE": [-1.0, 0.71, 5.1, 6.3, 7.2], "bonds_at_the_saddle": "Nb–C 2.73 Å", "log10_prefactor": 12.6}, {"step": "NbH3(Cp)* → NbH2(Cp)* + H*", "rev-vdW-DF2": [-0.58, 0.31, 10.4, 10.9, 11.3], "r²SCAN+rVV10": [-0.65, 0.33, 10.1, 10.7, 11.1], "optB88-vdW": [-0.59, 0.31, 10.4, 10.9, 11.3], "RPBE": [-0.6, 0.29, 10.5, 11.0, 11.4], "bonds_at_the_saddle": "Nb–H 2.59 Å", "log10_prefactor": 13.6}, {"step": "NbH2(Cp)* → NbH(Cp)* + H*", "rev-vdW-DF2": [-0.22, 0.25, 10.7, 11.2, 11.5], "r²SCAN+rVV10": [-0.32, 0.14, 12.0, 12.2, 12.4], "optB88-vdW": [-0.18, 0.28, 10.4, 10.9, 11.3], "RPBE": [-0.41, 0.07, 12.7, 12.8, 12.8], "bonds_at_the_saddle": "Nb–H 2.45 Å", "log10_prefactor": 13.4}, {"step": "NbH(Cp)* → Nb(Cp)* + H*", "rev-vdW-DF2": [-0.06, 0.54, 8.1, 9.1, 9.7], "r²SCAN+rVV10": [-0.1, 0.59, 7.6, 8.6, 9.3], "optB88-vdW": [-0.03, 0.56, 7.9, 8.8, 9.5], "RPBE": [-0.1, 0.51, 8.4, 9.3, 9.9], "bonds_at_the_saddle": "Nb–H 2.56 Å", "log10_prefactor": 13.8}, {"step": "Nb(Cp)* → Nb(cyclo[CCHCHCHCH])* + H*", "rev-vdW-DF2": [0.16, 1.55, -2.4, 0.1, 2.0], "r²SCAN+rVV10": [0.12, 1.67, -3.8, -1.0, 1.0], "optB88-vdW": [0.2, 1.66, -3.7, -0.9, 1.1], "RPBE": [0.36, 1.77, -4.8, -1.8, 0.3], "bonds_at_the_saddle": "C–H 1.71 Å", "log10_prefactor": 13.8}, {"step": "Nb(cyclo[CCHCHCHCH])* → Nb* + cyclo[CCHCHCHCH]*", "note": "Its top is the highest of several saddles.", "rev-vdW-DF2": [1.46, 2.76, -15.9, -10.8, -7.2], "r²SCAN+rVV10": [1.2, 2.89, -17.2, -11.9, -8.2], "optB88-vdW": [1.45, 2.73, -15.5, -10.5, -7.0], "RPBE": [1.72, 2.91, -17.4, -12.1, -8.3], "bonds_at_the_saddle": "Nb–C 3.70 Å", "log10_prefactor": 13.5}, {"step": "cyclo[CCHCHCHCH]* + H* → (Cp)*", "rev-vdW-DF2": [0.51, 1.48, -0.8, 1.9, 3.8], "r²SCAN+rVV10": [0.63, 1.65, -2.6, 0.4, 2.6], "optB88-vdW": [0.46, 1.45, -0.5, 2.2, 4.0], "RPBE": [0.25, 1.1, 3.2, 5.2, 6.6], "bonds_at_the_saddle": "C–H 1.53 Å", "log10_prefactor": 14.9}, {"step": "(Cp)* + H* → CpH*", "times": "2", "rev-vdW-DF2": [-0.03, 0.97, 2.8, 4.6, 5.8], "r²SCAN+rVV10": [-0.02, 0.99, 2.6, 4.4, 5.7], "optB88-vdW": [-0.03, 0.98, 2.6, 4.4, 5.7], "RPBE": [0.03, 0.9, 3.5, 5.2, 6.3], "bonds_at_the_saddle": "C–H 1.43 Å", "log10_prefactor": 13.1}, {"step": "CpH* → CpH(g)", "times": "2", "rev-vdW-DF2": [1.39, 1.39, 4.2, 6.6, 8.3], "r²SCAN+rVV10": [1.61, 1.61, 1.9, 4.7, 6.7], "optB88-vdW": [1.34, 1.34, 4.7, 7.1, 8.7], "RPBE": [0.25, 0.25, 13.0, 13.1, 13.1], "log10_prefactor": 18.9}, {"step": "2 H* → H2*", "times": "1/2", "note": "Its top is the highest of several saddles.", "rev-vdW-DF2": [0.68, 1.35, -0.7, 1.9, 3.7], "r²SCAN+rVV10": [0.78, 1.51, -2.5, 0.4, 2.5], "optB88-vdW": [0.68, 1.31, -0.3, 2.2, 4.0], "RPBE": [0.61, 1.27, 0.1, 2.6, 4.3], "bonds_at_the_saddle": "H–H 0.77 Å", "log10_prefactor": 13.7}, {"step": "H2* → H2(g)", "times": "1/2", "rev-vdW-DF2": [0.23, 0.23, 13.0, 13.1, 13.1], "r²SCAN+rVV10": [0.3, 0.3, 12.4, 12.8, 13.1], "optB88-vdW": [0.16, 0.16, 13.0, 13.1, 13.1], "RPBE": [0.02, 0.02, 13.0, 13.1, 13.1], "log10_prefactor": 15.1}, {"step": "Nb* → Nb(s)", "reaction_energy_eV": {"rev-vdW-DF2": -0.3, "r²SCAN+rVV10": 0.05, "optB88-vdW": -0.34, "RPBE": -0.16}}, {"step": "1/2 Nb(s) + Si* → 1/2 NbSi2(s)", "times": "2", "reaction_energy_eV": {"rev-vdW-DF2": -0.68, "r²SCAN+rVV10": -0.78, "optB88-vdW": -0.56, "RPBE": -0.66}}]}, {"dose": "SiH3CH3", "sum": "2 SiH3CH3(g) → 2 H2(g) + 2 CH4(g) + 2 Si*", "steps": [{"step": "SiH3CH3(g) → SiH3CH3*", "times": "2", "rev-vdW-DF2": [-0.85, 0.0, 5.1, 5.0, 5.0], "r²SCAN+rVV10": [-0.91, 0.0, 5.1, 5.0, 5.0], "optB88-vdW": [-0.7, 0.0, 5.1, 5.0, 5.0], "RPBE": [-0.1, 0.0, 2.2, 2.1, 2.1]}, {"step": "SiH3CH3* → SiH2CH3* + H*", "times": "2", "rev-vdW-DF2": [-0.69, 0.03, 13.0, 13.1, 13.1], "r²SCAN+rVV10": [-0.78, 0.03, 13.0, 13.1, 13.1], "optB88-vdW": [-0.6, 0.05, 12.9, 13.0, 13.0], "RPBE": [-0.62, 0.04, 13.0, 13.1, 13.1], "bonds_at_the_saddle": "Si–H 1.96 Å", "log10_prefactor": 13.3}, {"step": "SiH2CH3* → SiHCH3* + H*", "times": "2", "note": "In DFT further bonds parted beyond its top.", "rev-vdW-DF2": [-0.34, 0.06, 13.0, 13.0, 13.0], "r²SCAN+rVV10": [-0.39, 0.05, 13.0, 13.1, 13.1], "optB88-vdW": [-0.35, 0.08, 12.7, 12.8, 12.9], "RPBE": [-0.33, 0.06, 13.0, 13.0, 13.0], "bonds_at_the_saddle": "Si–H 2.02 Å", "log10_prefactor": 13.5}, {"step": "SiHCH3* → SiCH3* + H*", "times": "2", "rev-vdW-DF2": [-0.36, 0.03, 13.0, 13.1, 13.1], "r²SCAN+rVV10": [-0.43, 0.03, 13.0, 13.1, 13.1], "optB88-vdW": [-0.35, 0.06, 12.8, 12.9, 12.9], "RPBE": [-0.35, 0.03, 13.0, 13.1, 13.1], "bonds_at_the_saddle": "Si–H 1.97 Å", "log10_prefactor": 13.4}, {"step": "SiCH3* + H* → CH4* + Si*", "times": "2", "rev-vdW-DF2": [0.63, 2.28, -10.3, -6.2, -3.3], "r²SCAN+rVV10": [0.78, 2.45, -12.2, -7.7, -4.6], "optB88-vdW": [0.49, 2.35, -11.1, -6.8, -3.8], "RPBE": [0.36, 2.26, -10.1, -6.0, -3.1], "bonds_at_the_saddle": "C–Si 2.14 Å, C–H 1.40 Å", "log10_prefactor": 13.8}, {"step": "CH4* → CH4(g)", "times": "2", "rev-vdW-DF2": [0.14, 0.14, 11.4, 11.5, 11.5], "r²SCAN+rVV10": [0.14, 0.14, 11.4, 11.5, 11.5], "optB88-vdW": [0.18, 0.18, 11.0, 11.1, 11.2], "RPBE": [-0.06, 0.0, 13.0, 13.1, 12.9], "log10_prefactor": 12.7}, {"step": "2 H* → H2*", "times": "2", "values": "as above"}, {"step": "H2* → H2(g)", "times": "2", "values": "as above"}]}]}, "competing_reactions": {"fastest_steps_of_each_reactant_and_ligand": {"NbH3Cp2*": [{"step": "NbH3Cp2* → NbH3(cyclo[CCHCHCHCH])(Cp)* + H*", "rev-vdW-DF2": [-0.82, 0.33, 11.1, 11.4, 11.6], "r²SCAN+rVV10": [-0.92, 0.46, 9.6, 10.1, 10.6], "optB88-vdW": [-0.66, 0.48, 9.4, 10.0, 10.4], "RPBE": [-0.31, 0.83, 5.7, 7.0, 7.8], "bonds_at_the_saddle": "C–H 1.44 Å", "log10_prefactor": 14.2}, {"step": "NbH3Cp2* → NbH2Cp2* + H*", "rev-vdW-DF2": [-1.08, 0.28, 10.2, 10.6, 10.8], "r²SCAN+rVV10": [-1.2, 0.25, 10.6, 10.9, 11.1], "optB88-vdW": [-1.03, 0.42, 8.8, 9.4, 9.9], "RPBE": [-0.94, 0.78, 4.9, 6.2, 7.2], "bonds_at_the_saddle": "Nb–H 2.72 Å", "log10_prefactor": 13.1}, {"step": "NbH3Cp2* → NbH3(Cp)* + (Cp)*", "values": "as above"}, {"step": "NbH3Cp2* → NbH3Cp2(g)", "rev-vdW-DF2": [1.51, 1.51, 2.1, 4.8, 6.6], "r²SCAN+rVV10": [1.64, 1.64, 0.6, 3.5, 5.6], "optB88-vdW": [1.54, 1.54, 1.7, 4.4, 6.3], "RPBE": [0.16, 0.16, 13.0, 13.1, 13.1], "log10_prefactor": 18.0}], "SiH3CH3*": [{"step": "SiH3CH3* → SiH2CH3* + H*", "values": "as above"}, {"step": "SiH3CH3* → SiH3CH3(g)", "rev-vdW-DF2": [0.85, 0.85, 7.8, 9.3, 10.4], "r²SCAN+rVV10": [0.91, 0.91, 7.2, 8.8, 9.9], "optB88-vdW": [0.7, 0.7, 9.4, 10.7, 11.5], "RPBE": [0.1, 0.1, 13.0, 13.1, 13.1], "log10_prefactor": 16.8}, {"step": "SiH3CH3* → SiH3* + CH3*", "rev-vdW-DF2": [-0.4, 1.22, -0.1, 2.1, 3.7], "r²SCAN+rVV10": [-0.5, 1.28, -0.7, 1.6, 3.3], "optB88-vdW": [-0.46, 1.29, -0.8, 1.5, 3.2], "RPBE": [-0.29, 1.31, -1.0, 1.4, 3.0], "bonds_at_the_saddle": "C–Si 2.25 Å", "log10_prefactor": 12.9}], "(Cp)*": [{"step": "(Cp)* → cyclo[CCHCHCHCH]* + H*", "rev-vdW-DF2": [-0.51, 0.97, 4.5, 6.1, 7.2], "r²SCAN+rVV10": [-0.63, 1.01, 4.1, 5.7, 6.9], "optB88-vdW": [-0.46, 0.99, 4.3, 5.9, 7.1], "RPBE": [-0.25, 0.86, 5.7, 7.1, 8.1], "bonds_at_the_saddle": "C–H 1.53 Å", "log10_prefactor": 14.6}, {"step": "(Cp)* → CHCHCHCHCH*", "rev-vdW-DF2": [-0.32, 1.23, 0.1, 2.3, 3.8], "r²SCAN+rVV10": [-0.26, 1.27, -0.3, 1.9, 3.5], "optB88-vdW": [-0.27, 1.32, -0.9, 1.5, 3.1], "RPBE": [0.07, 1.54, -3.2, -0.4, 1.5], "bonds_at_the_saddle": "C–C 2.03 Å", "log10_prefactor": 13.1}]}, "the_precursor_alone": {"about": "One dose and purge of the precursor on the clean face at 400 °C, in rev-vdW-DF2's simulation.", "gases_given_off_less_taken_up_per_nm2": {"H2(g)": 5.9, "NbH3Cp2(g)": -1.9, "C2H2(g)": 0.31, "CpH(g)": 0.015, "SiH4(g)": 0.0076}, "left_on_each_nm2": {"Nb(cyclo[CCHCHCHCH])*": 1.9, "Si*": 1.5, "CHCHCHCC*": 0.96, "CCC*": 0.66, "cyclo[CH(Si)CHCHCHCH]*": 0.27, "cyclo[CCCHCHCH]*": 0.085}, "one_of_its_routes": "NbH3Cp2(g) → Nb(cyclo[CCHCHCHCH])* + CHCHCHCC* + 3 H2(g)", "steps": [{"step": "NbH3Cp2(g) → NbH3Cp2*", "values": "as above"}, {"step": "NbH3Cp2* → NbH3(cyclo[CCHCHCHCH])(Cp)* + H*", "values": "as above"}, {"step": "NbH3(cyclo[CCHCHCHCH])(Cp)* → NbH3(Cp)* + cyclo[CCHCHCHCH]*", "rev-vdW-DF2": [-1.11, 1.2, 1.2, 3.5, 5.1], "r²SCAN+rVV10": [-1.24, 1.38, -0.6, 2.0, 3.8], "optB88-vdW": [-1.07, 1.13, 2.1, 4.2, 5.7], "RPBE": [-0.93, 0.94, 4.1, 5.9, 7.1], "bonds_at_the_saddle": "Nb–C 3.06 Å", "log10_prefactor": 14.1}, {"step": "NbH3(Cp)* → NbH2(Cp)* + H*", "values": "as above"}, {"step": "NbH2(Cp)* → NbH(Cp)* + H*", "values": "as above"}, {"step": "NbH(Cp)* → Nb(Cp)* + H*", "values": "as above"}, {"step": "Nb(Cp)* → Nb(cyclo[CCHCHCHCH])* + H*", "values": "as above"}, {"step": "cyclo[CCHCHCHCH]* → cyclo[CCCHCHCH]* + H*", "rev-vdW-DF2": [-0.41, 1.01, 4.5, 6.0, 7.1], "r²SCAN+rVV10": [-0.51, 1.19, 2.6, 4.5, 5.8], "optB88-vdW": [-0.38, 1.08, 3.8, 5.5, 6.6], "RPBE": [-0.28, 1.09, 3.7, 5.3, 6.6], "bonds_at_the_saddle": "C–H 1.56 Å", "log10_prefactor": 15.0}, {"step": "cyclo[CCCHCHCH]* → CHCHCHCC*", "rev-vdW-DF2": [-0.07, 1.82, -4.8, -1.5, 0.8], "r²SCAN+rVV10": [0.08, 2.07, -7.4, -3.7, -1.0], "optB88-vdW": [-0.06, 1.74, -3.9, -0.8, 1.4], "RPBE": [0.18, 1.68, -3.2, -0.2, 1.9], "bonds_at_the_saddle": "C–C 2.32 Å", "log10_prefactor": 14.5}, {"step": "2 H* → H2*", "times": "3", "values": "as above"}, {"step": "H2* → H2(g)", "times": "3", "values": "as above"}]}, "by_thermodynamics": {"about": "Each reactant's most favourable overall reaction by itself or with the film, whatever its rate, among the calculated solids and this network's gases, by rev-vdW-DF2's free energy at 300 °C.", "NbH3Cp2": {"reaction": "3 NbSi2(s) + NbH3Cp2(g) → 4 NbC(s) + 6 SiC(s) + 13/2 H2(g)", "electronic energy, and free energy at 200, 300 and 400 °C with each gas at 1 bar, in eV": {"rev-vdW-DF2": [-4.3, -8.29, -8.86, -9.45], "r²SCAN+rVV10": [-4.55, -8.54, -9.11, -9.7], "optB88-vdW": [-5.25, -9.25, -9.82, -10.4], "RPBE": [-0.96, -4.95, -5.52, -6.11]}, "agreement": "The functionals agree on the sign at 300 °C, where they differ by up to 4.30 eV, or 52% of its mean size."}, "SiH3CH3": {"reaction": "SiH3CH3(g) → SiC(s) + 3 H2(g)", "electronic energy, and free energy at 200, 300 and 400 °C with each gas at 1 bar, in eV": {"rev-vdW-DF2": [-0.01, -1.2, -1.38, -1.57], "r²SCAN+rVV10": [0.08, -1.11, -1.29, -1.48], "optB88-vdW": [0.03, -1.17, -1.35, -1.53], "RPBE": [0.6, -0.59, -0.77, -0.96]}, "agreement": "The functionals agree on the sign at 300 °C, where they differ by up to 0.61 eV, or 51% of its mean size."}}, "decomposition_in_the_gas": {"method": "Single points in Gaussian bases in our DFT code, on PBE0-D3(BJ) structures, for the single steps that a search with the learned potential OrbMol-v2 found likeliest. Saddles have transition-state theory's rates, and bonds that break without one a ceiling, from rejoining at every collision. The rates are for 10 Pa of the vapour in 100 Pa of N2, and are forward ones alone, so less is lost where the products rejoin. Surfaces, chains and routes of several steps aren't counted, and can be far faster. Against 5 measured rates of silanes' and aluminium alkyls' eliminations at high pressure, the rates were off by a mean factor of 18.1 in ωB97M-V, 19.8 in PBE0-D3(BJ) and 86.0 in r²SCAN-D4. As free-energy barriers, in ωB97M-V, 8 differences between them of over 0.2 eV (0.68 on average) were 29% off, and 100% had the right sign. So ωB97M-V missed our pass mark (tenfold, with differences under 50% off and 85% right in sign). No transition metal's rate was checked, nor the slowing at low pressure. These rates aren't in the simulation.", "NbH3Cp2": {"fastest_at_400_°C": "NbH3Cp2 → NbHCp2 + H2", "doubts": ["Some of these results are doubtful; see the notes after them."], "log10 of a ceiling on the calculated channels' forward rate per second at 200, 300 and 400 °C": {"ωB97M-V": [6.1, 6.6, 6.7], "PBE0-D3(BJ)": [5.9, 6.5, 6.7], "r²SCAN-D4": [5.9, 6.5, 6.7], "ωB97M(2)": [5.7, 6.4, 6.7], "CCSD(T)": [5.7, 6.4, 6.7]}, "notes_on_the_results": {"doubts": ["The fastest channel, NbH3Cp2 → NbHCp2 + H2, needs a change of spin, so its real rate may be lower by many powers of ten."]}}, "SiH3CH3": {"fastest_at_400_°C": "SiH3CH3 → SiHCH3 + H2", "doubts": ["This molecule is one of the check's. At 915 °C and high pressure, ωB97M-V's rate for single molecules is 1.8 times too slow."], "log10 of the calculated channels' forward rate per second at 200, 300 and 400 °C": {"ωB97M-V": [-14.1, -9.2, -5.7], "PBE0-D3(BJ)": [-12.9, -8.2, -4.9], "r²SCAN-D4": [-12.6, -7.9, -4.7], "ωB97M(2)": [-15.1, -10.0, -6.4], "CCSD(T)": [-14.6, -9.5, -6.0]}}}}, "simulated_growth": {"about": "Simulated every 25 °C. Growth is the metal's atoms a nm² in the last cycle, and counts from 0.15. It's unlimited, as in chemical vapour deposition, if it's over 30 or if a dose of the precursor by itself still deposits over a quarter as much after 200 to 1,900 s of it, on the shared steps, which lack any traps or routes that this cycle's add. That deposit may then still be changing, by tenfold or more. What one reactant deposits otherwise is named at about that share, and etching is a net loss of the metal. Such rates assume an endless supply of gas. Self-limited growth needn't be saturated, since the cycle may clear the residues that stop a reactant by itself. A window is where growth is self-limited, the metal's share of the deposit is within 9 at.% of the film's, the precursor doesn't go on depositing with its residues, and no foreign solid is named. One is named only if it's favoured at the end of every dose (in unlimited growth, of the precursor's), among the elements and the incomplete set of compounds, nearly all binary, that were calculated. The face also has to hold over one atom a nm² of each of its foreign elements, even if only in whole ligands, so a solid may be favoured within a window too. Of several, the one that gains most for each of its atoms is named, though another may be more stable. All four functionals put every checked deposition from a halide, a carbonyl or RuO4 too far uphill, by about half of its enthalpy's mean size, so a lack of growth, or etching, may be false even where they agree.", "doubt": "The precursor's carbon has no sink in the model's main runs, so any that stays shuts the face, and limits the growth by assumption. A lack of deposition by the precursor alone, or a window's upper end, is therefore no sign that it's stable. In the other limit, if its carbon can also become graphite with no barrier, which may be too easy, the precursor alone first goes on depositing at 625 °C in rev-vdW-DF2. Only bare C atoms and chains become graphite, so any other fragments can jam the face, and delay that by over 100 K. Near or below the simulated amounts of Nb(Cp)* and Si*, DFT's layers rebuild the face or react, so their saturation is unsure, and a real face may go on reacting.", "rev-vdW-DF2": {"outcomes": {"50 °C": "no growth of NbSi2", "75 to 100 °C": "no growth of NbSi2, with solid NbC favoured", "125 to 300 °C": "no growth of NbSi2, with solid C favoured", "325 to 650 °C": "no growth of NbSi2, with solid SiC favoured"}, "°C": [100, 150, 200, 250, 300, 350, 400], "Nb in a cycle": [0, 0, 0, 0, 0, 0, 0], "Si in a cycle": [0, 0, 0, 0, 0, 0, 0], "Nb from the precursor alone, with no sink for its carbon": [0, 0, 0, 0, 0, 0, 0], "Nb from the precursor alone, if its residues can form solids, and its carbon graphite, with no barrier": [0, 0, 0, 0, 0, 0, 0], "still_changing_in_the_last_cycle": "575 °C", "C left in broken ligands by its first dose": [13, 13, 13, 16, 20, 20, 18], "at_400_°C_where_the_cycles_give_no_growth": {"left_on_each_nm2": {"Si*": 14, "CCC*": 2.3, "Nb(cyclo[CCHCHCHCH])*": 1.9, "SiCH3*": 0.51}, "most_limiting_step": "Nb(cyclo[CCHCHCHCH])* → Nb* + cyclo[CCHCHCHCH]*, in the dose and purge of SiH3CH3. Its barrier on the bare face is 2.76 eV. Made ten times faster both ways, it raises the growth a few cycles later from 2.6e-06 to 2.6e-05, the most of 26 tried that pile up no residue. Over the last 20 of 200 more cycles the mean growth is 2.6e-05 with that haste, and 2.6e-06 without. It makes a bare adatom, which real growth may not need."}}, "r²SCAN+rVV10": {"outcomes": {"50 to 100 °C": "no growth of NbSi2", "125 °C": "no growth of NbSi2, with solid Nb6C5 favoured", "150 °C": "no growth of NbSi2, with solid NbC favoured", "175 to 350 °C": "no growth of NbSi2, with solid C favoured", "375 to 650 °C": "no growth of NbSi2, with solid SiC favoured"}, "°C": [100, 150, 200, 250, 300, 350, 400], "Nb in a cycle": [0, 0, 0, 0, 0, 0, 0], "Si in a cycle": [0, 0, 0, 0, 0, 0.01, 0], "Nb from the precursor alone, with no sink for its carbon": [0, 0, 0, 0, 0, 0, 0], "Nb from the precursor alone, if its residues can form solids, and its carbon graphite, with no barrier": [0, 0, 0, 0, 0, 0, 0], "still_changing_in_the_last_cycle": "600 to 625 °C", "C left in broken ligands by its first dose": [14, 13, 13, 13, 18, 23, 21], "at_400_°C_where_the_cycles_give_no_growth": {"left_on_each_nm2": {"Si*": 6.3, "SiCH3*": 3.9, "Nb(cyclo[CCHCHCHCH])*": 2.4, "CCC*": 1.0}, "most_limiting_step": "Nb(cyclo[CCHCHCHCH])* → Nb* + cyclo[CCHCHCHCH]*, in the dose and purge of SiH3CH3. Its barrier on the bare face is 2.89 eV. Made ten times faster both ways, it raises the growth a few cycles later from 3.3e-07 to 3.3e-06, the most of 31 tried that pile up no residue. Over the last 20 of 200 more cycles the mean growth is 3.4e-06 with that haste, and 3.4e-07 without. It makes a bare adatom, which real growth may not need."}}, "optB88-vdW": {"outcomes": {"50 °C": "no growth of NbSi2", "75 °C": "no growth of NbSi2, with solid Nb6C5 favoured", "100 °C": "no growth of NbSi2, with solid NbC favoured", "125 to 275 °C": "no growth of NbSi2, with solid C favoured", "300 to 650 °C": "no growth of NbSi2, with solid SiC favoured"}, "°C": [100, 150, 200, 250, 300, 350, 400], "Nb in a cycle": [0, 0, 0, 0, 0, 0, 0], "Si in a cycle": [0, 0, 0, 0, 0, 0, 0], "Nb from the precursor alone, with no sink for its carbon": [0, 0, 0, 0, 0, 0, 0], "Nb from the precursor alone, if its residues can form solids, and its carbon graphite, with no barrier": [0, 0, 0, 0, 0, 0, 0], "still_changing_in_the_last_cycle": "550 to 575 °C", "C left in broken ligands by its first dose": [13, 12, 11, 10, 14, 17, 16], "at_400_°C_where_the_cycles_give_no_growth": {"left_on_each_nm2": {"Si*": 14, "CCC*": 2.7, "Nb(cyclo[CCHCHCHCH])*": 1.7, "SiCH3*": 0.9}, "most_limiting_step": "Nb(cyclo[CCHCHCHCH])* → Nb* + cyclo[CCHCHCHCH]*, in the dose and purge of SiH3CH3. Its barrier on the bare face is 2.73 eV. Made ten times faster both ways, it raises the growth a few cycles later from 3.8e-06 to 3.8e-05, the most of 26 tried that pile up no residue. Over the last 20 of 200 more cycles the mean growth is 3.8e-05 with that haste, and 3.8e-06 without. It makes a bare adatom, which real growth may not need."}}, "RPBE": {"outcomes": {"50 °C": "no growth of NbSi2", "75 to 200 °C": "no growth of NbSi2, with solid Nb6C5 favoured", "225 °C": "no growth of NbSi2, with solid C favoured", "250 to 650 °C": "no growth of NbSi2, with solid SiC favoured"}, "°C": [100, 150, 200, 250, 300, 350, 400], "Nb in a cycle": [0, 0, 0, 0, 0, 0, 0], "Si in a cycle": [0, 0, 0, 0, 0, 0, 0], "Nb from the precursor alone, with no sink for its carbon": [0, 0, 0, 0, 0, 0, 0], "Nb from the precursor alone, if its residues can form solids, and its carbon graphite, with no barrier": [0, 0, 0, 0, 0, 0, 0], "C left in broken ligands by its first dose": [0, 0, 0, 0, 0, 0, 0], "at_400_°C_where_the_cycles_give_no_growth": {"left_on_each_nm2": {"Si*": 16, "CCC*": 3.8}}}, "rev-vdW-DF2, if every adsorbate crowds every other": {"50 to 125 °C": "no growth of NbSi2", "150 °C": "no growth of NbSi2, with solid Nb6C5 favoured", "175 °C": "no growth of NbSi2, with solid NbC favoured", "200 °C": "no growth of NbSi2, with solid Nb6C5 favoured", "225 to 325 °C": "no growth of NbSi2, with solid NbC favoured", "350 to 600 °C": "no growth of NbSi2, with solid SiC favoured", "625 to 650 °C": "no growth of NbSi2"}}, "one_simulated_cycle": {"about": "Cycle 100 of rev-vdW-DF2's simulation at 400 °C, on each nm². Only the largest amounts are given.", "doses": [{"dose": "NbH3Cp2", "gases_given_off_less_taken_up": {"CH3(g)": 0.0063}, "left_after_its_purge": {"Si*": 14, "CCC*": 2.3, "Nb(cyclo[CCHCHCHCH])*": 1.9, "SiCH3*": 0.52, "CCHCHC*": 0.29}, "change_in_solids": {}}, {"dose": "SiH3CH3", "gases_given_off_less_taken_up": {"H2(g)": 0.033, "CH3(g)": 0.026, "SiH3CH3(g)": -0.021}, "left_after_its_purge": {"Si*": 14, "CCC*": 2.3, "Nb(cyclo[CCHCHCHCH])*": 1.9, "SiCH3*": 0.51, "CCHCHC*": 0.29}, "change_in_solids": {}}], "atoms_still_piling_up_in_each_cycle": {"Si": 0.021}}, "simulated_window_up_to_400_°C": {"rev-vdW-DF2": "none", "r²SCAN+rVV10": "none", "optB88-vdW": "none", "RPBE": "none", "agreement": "No functional has one.", "rev-vdW-DF2, if every adsorbate crowds every other": "none"}}